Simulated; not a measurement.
{"molecule": "NbCl4(NHtBu)", "what": "The cross section and rate for the ionisation of (tert-butylamido)tetrachloroniobium by electrons, with its polarisability, in the gas", "formula": "C4H10Cl4NNb", "ligands": {"NHtBu": "tert-butylamido"}, "about": "Each species is calculated as one molecule in vacuum, in its lowest form found. Molecules are chosen to fill series, and some have never been made.", "series": ["The ions of NbCl4X, in the gas"], "method": {"structure": "The lowest form found of the neutral, a singlet, from starts that the learned potential OrbMol-v2 proposed. It was relaxed in ωB97X-D3(BJ), in PySCF.", "cross_section": "The binary-encounter-Bethe (BEB) model of Kim and Rudd (Phys. Rev. A 50, 3954), a formula with no fitted constant, on the binding and kinetic energies of Hartree–Fock orbitals from PySCF 2.15.1. Those are in def2-TZVP. The level with the largest share (93%) of the orbital that ωB97X-D3(BJ)'s ion lacks is moved to ωB97M-V's vertical ionisation energy, as is any that lies above that, and the others keep Hartree–Fock's energies, which are often too deep. The rates depend strongly on those levels, so they're rougher than the peak. It's the total over all the ions that a collision gives, but leaves out excitation followed by autoionisation. Orbitals of like energies are listed together. Atoms beyond Ne have that basis uncontracted, and SBKJC core potentials, after Huo and Kim (Chem. Phys. Lett. 319, 576). Ionisation from those cores is left out.", "on_G₀W₀'s_levels": "The same sum, on ωB97X-D3(BJ)'s orbitals in that basis, with their binding energies from PySCF's G₀W₀ (density-fitted, by analytic continuation), and with no level moved. Each estimates a band of the photoelectron spectrum, without spin–orbit coupling, though beyond about 20 eV a real band often breaks up into satellites. Levels that DFT puts deeper than 40 eV only keep DFT's energies, and are marked so. A level's make-up is Löwdin's, in the free atoms' orbitals.", "dipole_and_polarisability": "ωB97M-V without its VV10 term, in PySCF, with all electrons in x2c-TZVPPall and diffuse functions. The polarisability is the electronic part alone, from the dipole in small static fields."}, "checks_against_measurements": ["On 1 measured peak cross section of a transition metal's compound, BEB on Hartree–Fock's levels is off by 0.30 Å² (2.0%), but that is too few to judge. BEB on G₀W₀'s levels is off by 9.7%.", "The rates, and the cross sections away from the peak, aren't checked.", "On 23 measured first photoelectron bands of transition metals' compounds (mostly closed shells), G₀W₀ is off by a mean of 0.25 eV (2.6%) and at most 0.7 eV, which passes the limit of 5% that was set beforehand. Their deeper levels aren't checked.", "On 16 measured polarisabilities (of hydrides, halides, three metallocenes and OsO4), ωB97M-V is off by a mean of 0.31 Å³ (3.6%), which passes the limit of 6% that was set beforehand, as do its trends. It had no case like this one, so this counts as unchecked."], "vertical_ionisation_energy_eV": {"ωB97M-V": 9.93, "PBE0-D3(BJ)": 9.6, "r²SCAN-D4": 9.38, "B2GP-PLYP-D3(BJ)": 9.88}, "Hartree–Fock_orbitals_[binding_eV,kinetic_eV,electrons]": [[11.3, 36.9, 2, "moved to the ionisation energy"], [11.5, 26.1, 2], [12.1, 25.2, 6], [12.9, 25.8, 2], [13.3, 26.4, 2], [13.4, 23.8, 2], [13.6, 33.7, 2], [14.1, 27.9, 4], [14.5, 28.3, 2], [14.6, 24.8, 2], [14.8, 32.7, 2], [14.9, 27.1, 4], [15.3, 27.3, 4], [15.8, 27.0, 2], [16.5, 29.6, 2], [17.5, 27.4, 2], [18.0, 32.2, 2], [18.8, 34.1, 2], [21.7, 37.9, 2], [26.2, 34.8, 4], [29.0, 17.0, 4], [29.0, 40.5, 2], [29.2, 15.8, 2], [29.8, 14.9, 2], [33.5, 45.8, 2], [50.4, 45.6, 6], [80.0, 31.3, 2], [306.4, 435.9, 8], [424.9, 601.9, 2]], "BEB_cross_section_Å²": {"10 eV": 0.00762, "12 eV": 0.316, "15 eV": 2.5, "20 eV": 8.91, "30 eV": 18.0, "50 eV": 25.8, "70 eV": 27.5, "100 eV": 26.9, "200 eV": 21.3, "500 eV": 12.5, "1000 eV": 7.54}, "its_peak": {"eV": 75, "Å²": 27.6}, "BEB_rate_coefficient_for_Maxwellian_electrons_m³_per_s": {"kT = 2 eV": {"value": 3.8e-16, "with_the_methods'_highest_and_lowest_ionisation_energies": [3.8e-16, 4.3e-16]}, "kT = 3 eV": {"value": 3.9e-15, "with_the_methods'_highest_and_lowest_ionisation_energies": [3.9e-15, 4.1e-15]}, "kT = 5 eV": {"value": 3e-14, "with_the_methods'_highest_and_lowest_ionisation_energies": [3e-14, 3.1e-14]}, "kT = 10 eV": {"value": 1.8e-13, "with_the_methods'_highest_and_lowest_ionisation_energies": [1.8e-13, 1.8e-13]}}, "on_G₀W₀'s_levels": {"G₀W₀_levels_[binding_eV,kinetic_eV,electrons,make-up]": [[10.2, 37.6, 2, "46% Cl 3p, 37% N 2p"], [10.5, 26.5, 2, "99% Cl 3p"], [11.1, 25.5, 6, "96% Cl 3p"], [11.8, 26.4, 2, "81% Cl 3p"], [12.1, 25.8, 4, "81% Cl 3p"], [12.6, 33.8, 2, "59% C 2p"], [12.9, 27.6, 2, "63% Cl 3p"], [12.9, 30.8, 2, "49% C 2p, 24% Cl 3p"], [13.3, 29.4, 2, "39% Cl 3p, 22% C 2p"], [13.5, 28.2, 2, "36% C 2p, 27% Cl 3p"], [13.6, 33.3, 2, "31% C 2p, 22% Cl 3p"], [13.7, 26.2, 4, "48% Cl 3p, 22% C 2p"], [13.7, 28.8, 2, "62% Cl 3p, 26% Nb 4d"], [14.2, 26.8, 2, "39% Cl 3p, 28% C 2p"], [14.7, 27.5, 2, "51% C 2p, 29% H 1s"], [15.2, 30.6, 2, "50% C 2p, 26% H 1s"], [16.0, 28.0, 2, "61% C 2p, 22% H 1s"], [16.4, 33.3, 2, "47% C 2p, 21% N 2p"], [17.1, 34.0, 2, "40% C 2p, 25% N 2p"], [19.4, 38.8, 2, "28% N 2p, 26% H 1s"], [23.1, 35.6, 4, "47% C 2s, 31% H 1s"], [24.3, 16.7, 6, "91% Cl 3s"], [24.9, 15.0, 2, "81% Cl 3s"], [25.0, 41.4, 2, "35% C 2s, 20% H 1s"], [28.4, 46.1, 2, "38% N 2s, 29% C 2s"], [44.7, 45.3, 6, "97% Nb 4p", "DFT's"], [70.0, 31.3, 2, "97% Nb 4s", "DFT's"], [280.5, 435.5, 8, "99% C 1s", "DFT's"], [393.7, 601.3, 2, "100% N 1s", "DFT's"]], "BEB_cross_section_Å²": {"12 eV": 0.743, "15 eV": 4.5, "20 eV": 12.2, "30 eV": 22.6, "50 eV": 30.7, "70 eV": 32.2, "100 eV": 31.0, "200 eV": 24.2, "500 eV": 14.0, "1000 eV": 8.44}, "its_peak": {"eV": 71, "Å²": 32.2}, "BEB_rate_coefficient_for_Maxwellian_electrons_m³_per_s": {"kT = 2 eV": 6.3e-16, "kT = 3 eV": 5.9e-15, "kT = 5 eV": 4.2e-14, "kT = 10 eV": 2.2e-13}, "agreement": "Its first level, at 10.21 eV, is 3% above ωB97M-V's vertical ionisation energy. Its peak is 17% above that on Hartree–Fock's levels, and its rate at kT = 3 eV is 52% above theirs."}, "in_ωB97M-V": {"dipole_moment_D": 5.02, "mean_polarisability_Å³": 24.3}, "atoms_in_ωB97X-D3(BJ)_Å": "Nb 0.000 0.000 0.000; Cl -0.904 1.310 1.651; Cl 1.943 1.276 0.213; Cl -2.133 -0.864 -0.397; Cl 0.226 0.173 -2.276; C 1.421 -1.137 2.911; C 1.570 -2.104 1.735; C 3.027 -2.179 1.266; C 1.039 -3.490 2.120; N 0.749 -1.623 0.594; H 1.788 -0.133 2.655; H 0.369 -1.059 3.224; H 2.010 -1.507 3.763; H 3.130 -2.874 0.418; H 3.381 -1.187 0.950; H 3.669 -2.538 2.085; H 1.619 -3.896 2.962; H -0.019 -3.432 2.419; H 1.128 -4.196 1.278; H 0.560 -2.369 -0.077", "run_times": ["ωB97X-D3(BJ) relaxations of a neutral species, with its vibrations, and its single points in four functionals and with spin–orbit coupling, and its ions at that structure, its Hartree–Fock orbitals and its dipole in small fields, in PySCF (20 atoms): 1,692 s on 16 vCPUs (Intel Xeon).", "ωB97X-D3(BJ) single points of a neutral and its cation, with the neutral's Hartree–Fock orbitals and G0W0 levels, in PySCF (20 atoms): 526 s on 16 vCPUs (AMD EPYC)."]}